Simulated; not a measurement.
{"formula": "Zn4CoO5", "space_group": "P3m1", "property": "band gap", "method": {"name": "HSE06, without phonons or spin–orbit coupling", "program": "dft", "known_error": "In our tests on 44 magnetic insulators of 3d metals, HSE06 missed the measured gap, mostly an edge of absorption, by 0.7 eV on average, and was usually too wide."}, "notes": ["Whether the gap is direct is judged in the zone of the magnetic cell, which is 4 times as large as the crystal's primitive cell and folds its bands.", "The remaining notes are on the crystal's structure and ground state.", "A non-collinear magnetic order, of which none was calculated, may be lower.", "r²SCAN+U can choose the wrong magnetic order, or give one to a crystal that really has none."], "caution": "The crystal's structure or ground state is in some doubt; see the notes after the results.", "values": {"band_gap_eV": 1.88, "gap_type": "indirect", "least_direct_gap_eV": 1.98, "sizes_of_the_largest_moments_within_atomic_spheres_μB": {"Co": 2.48}}, "measured": ["Measured on Zn0.8Co0.2O (alloy, wurtzite, P63mc): band gap 3.17 eV (nanostructure, UV-Vis absorption)."], "structure": {"cell": {"a": 3.238, "c": 26.08}, "sites": [["Zn", "1a", 0, 0, 0], ["Zn", "1a", 0, 0, 0.2006], ["Zn", "1a", 0, 0, 0.4012], ["Zn", "1a", 0, 0, 0.6008], ["Zn", "1a", 0, 0, 0.8004], ["Zn", "1b", "1/3", "2/3", 0.501], ["Zn", "1b", "1/3", "2/3", 0.7006], ["Zn", "1b", "1/3", "2/3", 0.9002], ["Co", "1b", "1/3", "2/3", 0.1001], ["Co", "1b", "1/3", "2/3", 0.3008], ["O", "1a", 0, 0, 0.0757], ["O", "1a", 0, 0, 0.2764], ["O", "1a", 0, 0, 0.4772], ["O", "1a", 0, 0, 0.6767], ["O", "1a", 0, 0, 0.8763], ["O", "1b", "1/3", "2/3", 0.1767], ["O", "1b", "1/3", "2/3", 0.3774], ["O", "1b", "1/3", "2/3", 0.577], ["O", "1b", "1/3", "2/3", 0.7765], ["O", "1b", "1/3", "2/3", 0.9761]], "relaxed_in": "r²SCAN+U (U = 2.3 eV on Co)", "starting_structure": "a calculated one from the Materials Project"}, "ground_state": {"method": "r²SCAN+U", "program": "dft", "energy_above_hull_meV_per_atom": 2, "band_gap_eV": 0.97, "magnetic_order": "antiferromagnetic"}, "notes_on_the_results": {"notes": ["The remaining notes are on the crystal's structure and ground state.", "In its magnetic order, a distortion shifts atoms by up to 0.01 Å, which is averaged out in the structure that is given."]}, "run_times": {"this_property": ["HSE06 single point with band energies (80 atoms, 9 k-points, bands at 3 k-points, spin-polarised): 4.5 min on 32 vCPUs (AMD EPYC)."]}}